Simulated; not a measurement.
{"formula": "Ti5Zn2Ga5", "space_group": "C2/m", "property": "Bader charges", "method": {"name": "r²SCAN, with Bader's analysis of the density", "program": "our DFT code", "known_error": "In our tests on over 100 crystals, our DFT code's and VASP's mean charges of an element differed by 0.01 e in the median, and by about 0.3 e at most, in perchlorates, where our DFT code's match a calculation with all the electrons."}, "notes": ["Sites are numbered by element in the order of the structure's list, and are given only where an element's atoms differ by 0.05 e or more.", "A Bader charge is not an oxidation state: in a salt it's usually smaller, and in an alloy it also counts how the atoms share the space.", "Our own script averages the atoms' charges, and gives any maximum of the density on a bond between two like atoms of a non-metal or metalloid to those atoms.", "Electrons between the atoms, as in an electride, count as an atom's unless the density has a maximum there."], "structure": {"cell": {"a": 13.64, "b": 4.084, "c": 8.506, "beta": 128.04}, "sites": [["Ti", "2a", 0, 0, 0], ["Ti", "4i", 0.0966, 0, 0.7795], ["Ti", "4i", 0.1767, 0, 0.5265], ["Zn", "4i", 0.3484, 0, 0.9602], ["Ga", "2d", 0, 0.5, 0.5], ["Ga", "4i", 0.2619, 0, 0.21], ["Ga", "4i", 0.432, 0, 0.7321]], "relaxed_in": "r²SCAN", "starting_structure": "a calculated one from the Alexandria database"}, "values": {"mean_charges_e": {"Ti": 1.11, "Zn": -0.53, "Ga": -0.89}, "charges_of_unlike_sites_e": {"Ti1": 1.16, "Ti2": 1.09, "Ti3": 1.1, "Ga1": -0.72, "Ga2": -0.76, "Ga3": -1.11}, "mean_basin_volumes_Å3": {"Ti": 12.0, "Zn": 15.3, "Ga": 19.2}}, "ground_state": {"method": "r²SCAN", "program": "our DFT code", "energy_above_hull_meV_per_atom": 67, "magnetic_order": "none"}, "run_times": {"this_property": ["Our DFT code, r²SCAN single point with Bader charges (12 atoms, 480 k-points): 26 s on 16 vCPUs (AMD EPYC)."]}}